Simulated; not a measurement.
{"formula": "BaSnSeS", "space_group": "P6_3mc", "property": "infrared spectrum", "method": {"name": "r²SCAN+rVV10, from the harmonic vibrations at Γ and the Born charges, with the response to a field in r²SCAN", "program": "dft", "known_error": "In our tests of r²SCAN on 200 measured infrared and Raman lines of 41 crystals, half of the frequencies were within 1.6% and nine in ten within 7%, soft ones worst, but no intensity was compared with a measurement."}, "notes": ["By symmetry, the optical modes are 4E2, seen in Raman spectra alone; 3A1 + 3E1, seen in both Raman and infrared spectra; and 4B1, seen in neither.", "Only a few kinds of bond are examined in naming a mode's motion, so it may also stretch others.", "The lines are at their harmonic, transverse frequencies. Stability away from Γ wasn't calculated. Intensities are areas, averaged over directions and for a mole of the formula as it's written. A relative one has the largest as 100, and is null where symmetry forbids the line. Brackets give the direction of the field that is absorbed. Only the main shares of the kinetic energy are given.", "The values leave out spin–orbit coupling."], "caution": "Some of these results are doubtful; see the notes after them.", "structure": {"cell": {"a": 5.077, "c": 11.851}, "sites": [["Ba", "2b", "1/3", "2/3", 0], ["Sn", "2a", 0, 0, 0.2239], ["Se", "2b", "1/3", "2/3", 0.6984], ["S", "2a", 0, 0, 0.4322]], "relaxed_in": "r²SCAN+rVV10", "starting_structure": "a calculated one from the Alexandria database"}, "values": {"infrared_active_lines": 6, "strongest_line_cm-1": 283, "its_intensity_km_per_mol": 494, "total_intensity_km_per_mol": 1349, "highest_polar_longitudinal_frequency_cm-1": 330, "lines": [{"frequency_cm-1": 27, "symmetry": "E2", "relative_intensity": null, "raman_active": true, "kinetic_energy": "Ba 37%, Sn 29%, Se 28%"}, {"frequency_cm-1": 49, "symmetry": "E2", "relative_intensity": null, "raman_active": true, "kinetic_energy": "Ba 49%, Sn 27%, Se 17%"}, {"frequency_cm-1": 53, "symmetry": "E1 (⊥ c)", "relative_intensity": 15, "raman_active": true, "kinetic_energy": "Ba 48%, Se 26%, Sn 20%"}, {"frequency_cm-1": 71, "symmetry": "A1 (∥ c)", "relative_intensity": 24, "raman_active": true, "kinetic_energy": "Ba 59%, Se 30%"}, {"frequency_cm-1": 73, "symmetry": "B1", "relative_intensity": null, "raman_active": false, "kinetic_energy": "Se 57%, Sn 36%"}, {"frequency_cm-1": 77, "symmetry": "B1", "relative_intensity": null, "raman_active": false, "kinetic_energy": "Ba 92%"}, {"frequency_cm-1": 104, "symmetry": "A1 (∥ c)", "relative_intensity": 0, "raman_active": true, "kinetic_energy": "Se 48%, Sn 39%"}, {"frequency_cm-1": 110, "symmetry": "E2", "relative_intensity": null, "raman_active": true, "kinetic_energy": "Se 55%, Sn 44%"}, {"frequency_cm-1": 110, "symmetry": "E1 (⊥ c)", "relative_intensity": 79, "raman_active": true, "kinetic_energy": "Se 52%, Sn 47%"}, {"frequency_cm-1": 125, "symmetry": "B1", "relative_intensity": null, "raman_active": false, "kinetic_energy": "Sn 44%, Se 42%"}, {"frequency_cm-1": 206, "symmetry": "E1 (⊥ c)", "relative_intensity": 55, "raman_active": true, "kinetic_energy": "S 85%", "motion": "turns SnS groups"}, {"frequency_cm-1": 206, "symmetry": "E2", "relative_intensity": null, "raman_active": true, "kinetic_energy": "S 86%", "motion": "turns SnS groups"}, {"frequency_cm-1": 283, "symmetry": "A1 (∥ c)", "relative_intensity": 100, "raman_active": true, "kinetic_energy": "S 79%, Sn 21%", "motion": "stretches Sn–S"}, {"frequency_cm-1": 334, "symmetry": "B1", "relative_intensity": null, "raman_active": false, "kinetic_energy": "S 84%, Sn 15%", "motion": "stretches Sn–S"}]}, "ground_state": {"method": "r²SCAN+rVV10", "program": "dft", "energy_above_hull_meV_per_atom": 147, "magnetic_order": "none"}, "notes_on_the_results": {"notes": ["The Born charges, as means over directions and each element's atoms, are 2.87 for Ba, 2.57 for Sn, −2.95 for Se and −2.49 for S. A line's dipole needn't follow from the mean Born charges, since their principal values run from −3.61 to −1.62 for Se and from −3.90 to −1.78 for S.", "In this method a strain lowers the structure's energy, so it is mechanically unstable, and these values are for it undistorted.", "The remaining notes are on the crystal's structure and ground state.", "At its size, the gap in r²SCAN+rVV10 is typically 20 to 40% too narrow, by our tests, and can be under half the real one."]}, "run_times": {"this_property": ["r²SCAN+rVV10 finite-difference Γ-point phonons with their ground state (8 atoms, 108 k-points): 44 s on 16 vCPUs (Intel Xeon).", "r²SCAN DFPT permittivity and Born charges with their ground state (8 atoms, 108 k-points, 324-point k-mesh for the density and further k-points of its own for the field's response): 1.8 min on 16 vCPUs (Intel Xeon).", "Together these used 40 vCPU-minutes."]}}